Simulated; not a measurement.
{"formula": "Cs2HgF4", "space_group": "I4/mmm", "property": "Bader charges", "method": {"name": "r²SCAN, with Bader's analysis of the density", "program": "our DFT code", "known_error": "In our tests on over 100 crystals, our DFT code's and VASP's mean charges of an element differed by 0.01 e in the median, and by about 0.3 e at most, in perchlorates, where our DFT code's match a calculation with all the electrons."}, "notes": ["A Bader charge is not an oxidation state: in a salt it's usually smaller, and in an alloy it also counts how the atoms share the space.", "Our own script averages the atoms' charges, and gives any maximum of the density on a bond between two like atoms of a non-metal or metalloid to those atoms.", "The values leave out spin–orbit coupling.", "The remaining notes are on the crystal's structure and ground state.", "The gap of a halide in r²SCAN is typically 25 to 35% too narrow, by our tests.", "With spin–orbit coupling a gap in r²SCAN is usually too narrow, so it needn't be nearer the real one than the gap without."], "structure": {"cell": {"a": 4.646, "c": 14.506}, "sites": [["Cs", "4e", 0, 0, 0.3569], ["Hg", "2a", 0, 0, 0], ["F", "4c", 0, 0.5, 0], ["F", "4e", 0, 0, 0.1545]], "relaxed_in": "r²SCAN", "starting_structure": "a calculated one from the Materials Project"}, "values": {"mean_charges_e": {"Cs": 0.92, "Hg": 1.28, "F": -0.78}, "mean_basin_volumes_Å3": {"Cs": 35.8, "Hg": 17.4, "F": 16.2}}, "ground_state": {"method": "r²SCAN", "program": "our DFT code", "energy_above_hull_meV_per_atom": 0, "magnetic_order": "none"}, "run_times": {"this_property": ["Our DFT code, r²SCAN single point with Bader charges (7 atoms, 243 k-points): 6 s on 4 vCPUs (AMD EPYC)."]}}